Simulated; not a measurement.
{"formula": "CdZn3Se4", "space_group": "Amm2", "property": "point defect", "of": {"defect": "Cd vacancy"}, "method": {"name": "HSE06 supercell at one k-point, with the atoms held where r²SCAN+rVV10 left them after a search in PBEsol, and corrected for its size", "program": "VASP 6.6.1, with our DFT code for the band gap and the permittivities, and pydefect 0.10.1 for the correction", "known_error": "This sort of defect wasn't checked systematically, but donors' levels deeper than 0.1 eV were 0.3 eV from measured ones on average, and anion vacancies' 0.5 eV; it binds localised holes less deeply than our study in r²SCAN, by up to 2 eV in the widest gaps."}, "notes": ["Charges from +4 to −2 were calculated, in a supercell of 48 atoms whose images lie 10.8 Å apart. There, at one mean-value k-point, away from Γ, VASP relaxed 30 defect structures with PBEsol, and then, with r²SCAN+rVV10, the best at each charge that the defect held. A relaxation stops, often at its first step in the second functional, once it is predicted to gain under 4 meV more in the first or 8 meV in the second, and that gain is counted. One that runs out of steps may have up to 50 meV left. The size correction (after Kumagai and Oba) uses a static permittivity of 9.6 to 9.7 by axis.", "At a charge of 0 or above, the vacancy's holes can bond the anions around it in many ways. So further starting structures brought those anions together, or moved one towards the empty site. The most promising new structures, if any, were also relaxed in r²SCAN+rVV10, and count where it finds them clearly lower. A still lower one isn't ruled out.", "The remaining notes are on the crystal's structure and ground state.", "The gap in r²SCAN+rVV10 is typically 20 to 30% too narrow, by our tests."], "caution": "Some of these results are doubtful; see the notes after them.", "values": {"host_band_gap_eV": 2.03, "stable_charges": null, "transition_levels": [{"charges": "+2/-1", "above_valence_band_eV": null, "below_conduction_band_eV": null}, {"charges": "-1/-2", "above_valence_band_eV": 0.8, "below_conduction_band_eV": 1.23}]}, "structure": {"cell": {"a": 4.057, "b": 8.147, "c": 11.548}, "sites": [["Cd", "2a", 0, 0, 0], ["Zn", "2a", 0, 0, 0.4969], ["Zn", "4e", 0.5, 0.2486, 0.2477], ["Se", "2b", 0.5, 0, 0.3722], ["Se", "2b", 0.5, 0, 0.8606], ["Se", "4d", 0, 0.2381, 0.6284]], "relaxed_in": "r²SCAN+rVV10", "starting_structure": "a calculated one from the Materials Project"}, "ground_state": {"method": "r²SCAN+rVV10", "program": "our DFT code", "energy_above_hull_meV_per_atom": 19, "magnetic_order": "none"}, "notes_on_the_results": {"notes": ["VASP then ran HSE06 on three of the defect's structures and on the perfect cell, with the atoms held. Those are the states that were stable in r²SCAN or might become so, and the hybrid hasn't tested any other charge. The valence-band top is the perfect cell's highest level, moved by r²SCAN's step from its k-point to the true top, and the gap of 2.0 eV is HSE06's by our DFT code.", "As the Fermi level rises through the gap, the defect's charge seems to go from +2 to −1, then −2. (+2/−1) isn't settled: at a charge of 0, a further hole may well be held like the one before it, but this method can't show by how much. The charge of +2 may not be stable at all, since the state at a charge of 0 may lie lower. (−1/−2) lies 0.80 eV above the valence-band top and 1.23 eV below the conduction-band bottom.", "Counting from the valence-band top, the study from r²SCAN+rVV10's energies, in the same gap, has (+2/−1) unsettled at 0.13 eV; (−1/−2) at 0.95 eV. That study's energy at a charge of −1 isn't plain r²SCAN's, whose self-interaction tends to spread a carrier. The trapped hole's energy is taken from its orbital, as calculated in the same structure without that carrier. Not all of that study's levels are settled.", "At a charge of −2, its 4 nearest Se (at first 2.59 Å away) move about 0.3 Å inwards. At a charge of −1, with one unpaired electron and 49% of the atoms' spin on one Se, its 4 nearest Se (at first 2.59 Å away) move by 0.1 to 0.4 Å inwards. At a charge of +2, one Se atom nearby moves 3.0 Å, into the empty site, and then has 3 Se at 2.55 to 2.58 Å.", "At a charge of −1 a carrier has a wide orbital, which in so small a cell gains up to 0.11 eV too much by exchange with itself, so it may be bound that much less. With self-interaction taken out, the study in r²SCAN traps a hole 0.95 eV from the valence-band top, at a charge of −1. Methods can differ by half an eV or more on such a carrier, even on one structure.", "These further numbers aren't settled. By HSE06's own states, at +2, −1 and −2, (+2/−1) lies 0.35 eV above the valence-band top. The energy of so spread a hole depends on the cell. At its one k-point, the perfect crystal's highest filled level lies 0.18 eV below the valence-band top, and the hole gains up to 0.11 eV by exchange with itself.", "At a charge of +2 it has in effect become Se on Cd's site beside a vacancy of Se. No barrier to that change was calculated, so a plain vacancy may persist, with other levels. Only the nearest neighbours are listed, so longer bonds may be left out.", "The remaining notes are on the crystal's structure and ground state.", "Another structure of this formula, one from the Materials Project in space group P-43m, lies 6 meV per atom below the crystal."]}, "run_times": {"this_property": ["Our DFT code, r²SCAN single point, 2 runs (8 atoms): 9 s (54 k-points) and 20 s (224 k-points) on 4 vCPUs (AMD EPYC).", "Our DFT code, r²SCAN single point with band energies, 2 runs (8 atoms, 54 k-points): 8 s (bands at 4 k-points) and 14 s (bands at 76 k-points) on 4 vCPUs (AMD EPYC).", "Our DFT code, HSE06 single point (8 atoms, 54 k-points): 24 s on 16 vCPUs (AMD EPYC).", "Our DFT code, r²SCAN single point with band energies (8 atoms, 96 k-points, bands at 4 k-points): 11 s on 4 vCPUs (Intel Xeon).", "Our DFT code, r²SCAN DFPT Γ-point phonons, permittivity and Born charges with their ground state (8 atoms, 80 k-points, 539-point k-mesh for the density and further k-points of its own for the field's response): 2.6 min on 16 vCPUs (Intel Xeon).", "pydefect, finite-size charge corrections, 36 runs: 2 to 6 s each on 4 vCPUs, summing to 80 s.", "Its runs, timed or not, include those on the perfect crystal, and the semilocal search for the defect's structures."]}}